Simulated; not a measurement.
{"fragment": "AlH(CH3)2", "formula": "AlC2H7", "covered_by": "I*, 10 in the cell, or 7.3 a nm²", "face": "γ-TiAl(110)", "about": "Part of a network of reactions for the thermal atomic layer deposition of TiAl on itself. The slab was cut from the crystal at rev-vdW-DF2's lattice (a = 2.808, c = 4.064 Å), and is 8.4 Å thick, with its lowest 57% of atoms held and Al outermost. Its indices are those of the usual four-atom cell, whose a is √2 times that one. In rev-vdW-DF2 it had the lowest surface energy, by only 1 to 3%, of 8 endings of 5 low-index faces that aren't polar, each in its smallest cell, at chemical potentials midway between those of the film's equilibria with its two neighbouring solids. In rev-vdW-DF2's tests of this slab with Cl, CO and an adatom, a finer k-mesh than the energies' moved an energy of adsorption by up to 0.02 eV (1.3%), a wider cell (where the site was the same) by 0.02 eV (1.4%), and more held layers by 0.09 eV (6.0%), where the percentages are of those energies' mean size. The film is taken to be this form of the crystal, though it may grow in another, or be amorphous. The clean slab has no moment in rev-vdW-DF2, but r²SCAN+rVV10 has a magnetic state that is 5 meV an atom lower, which isn't used.", "method": "Plane-wave PAW DFT in our DFT code. rev-vdW-DF2 made the structures and vibrations, from starts that learned potentials proposed, and r²SCAN+rVV10, optB88-vdW and RPBE are single points on those structures. optB88-vdW is close kin to rev-vdW-DF2, so their agreement shows little. RPBE has no dispersion, so it binds large fragments too weakly, to the slab and to each other. A star marks what is adsorbed. Energies are electronic, with no zero-point energy unless they say so. PET-MAD ran with D3 dispersion. The slab is Al48Ti36, with its lowest 48 atoms held, in a cell of 1.37 nm² by 30 Å, with a dipole correction. Its k-mesh is 2×2 shifted for structures and 3×3 for energies, which are extrapolated from a Gaussian smearing of 0.2 eV. Each energy had a search for lower electronic states. rev-vdW-DF2's also tested for a magnet, and the other methods have spin only where it found one. In a bond or a structure the slab's atoms are marked (s) and the layer's (l), and z is from the slab's highest atom under the layer alone. Atoms count as bonded within 1.22 times the sum of their covalent radii plus 0.1 Å, and hollows of different stacking aren't told apart. Wavenumbers are with the slab held still, so by the reduced mass the stretch of a bond to one of its atoms is too low, by up to about half where that atom is much the lighter. The layer is held still too, so the stretch of a heavy atom's bond to one of its light atoms can be several times too low. The layer's copies are spectators, and whatever the equation names is added to them. Every structure has that same count, which stay whole on the slab but are arranged anew, and its energy is taken against the layer alone, as its own search arranged it, which needn't be the lowest way. What is added can squeeze the spectators into the rest of a small cell, which can cost more than on a wide face at this coverage. Only a metal atom that is added, bare or in a complex, may bond to spectators, and not if one of its ligands is their like. Any other bond to one counts as another species, and so as another step. Whether such a layer would form, or last at a process's temperature, isn't tested here.", "the_layer_alone_in_rev-vdW-DF2": {"copies_by_their_bonds": {"I to 1 Al": 4, "I to 2 Al": 4, "I to 1 Al and 2 Ti": 1, "I to 2 Al and 2 Ti": 1}, "it_rebuilds_the_face": "It moves atoms of the slab by up to about 1.8 Å."}, "known_errors": ["Against 9 binding energies of H, O and small molecules on Ru, Rh and Ir, derived from measurements, the mean absolute error was 0.33 eV (29% of the mean size) in rev-vdW-DF2, 0.49 (43%) in r²SCAN+rVV10, 0.33 (29%) in optB88-vdW and 0.29 (25%) in RPBE. In rev-vdW-DF2, all of them were too strong. RPBE's error is mostly that of NH₃ and two alkanes, which it binds too weakly or not at all. In rev-vdW-DF2, 7 differences between them of over 0.2 eV (0.61 on average) were 25% off, and 100% had the right sign. So rev-vdW-DF2 missed our pass mark (0.2 eV and 25%, with differences under 50% off and 85% right in sign). Trends between faces are barely tested. No measured case had a halogen, a precursor or a large ligand, or was on Mo or a compound.", "In all 26 whole reactions that were checked against tabulated enthalpies (of metal halides, carbonyls and RuO₄), all four methods put the way from the gaseous precursor to the film too far uphill, by a mean 1.6 to 1.9 eV a molecule (47% to 57% of the mean size). Their spread doesn't show this error, and how it's shared among the steps is unknown.", "That check is of clean faces. Among spectators only two values were checked, water's binding among O on Ru and CO's barrier to burning among O on Rh (with 0.44 of a layer, against the measured 0.5), and the mean absolute error was 0.18 eV (20% of the mean size) in rev-vdW-DF2, 0.33 (37%) in r²SCAN+rVV10, 0.18 (21%) in optB88-vdW and 0.27 (30%) in RPBE. These are too few for a pass.", "A lower arrangement may exist. A fragment that is no step's reactant has seldom had such a start.", "Of 161 random states and tops on covered faces, a search twice as long from another seed found one lower by over 0.1 eV for 29 (18%), by 1.12 eV at most, and only a higher one for 25. It found one for 1 of the 2 that had none.", "In 14 random cases with no spin in the narrower cells, VASP's r²SCAN+rVV10 gave the saddles' heights over their two ends within 0.008 eV of this program's on average (1.0% of their mean size), and 0.04 eV at worst."], "search": "The learned potential PET-MAD relaxed 112 starts, and then 144 changes to the lowest. The starts brought the free molecule down onto the layer or into a hole in it, or took its poses from the clean face, so a lower form may lie behind a barrier. Some were set aside, as one of the slab's atoms left its site (16 starts); two spectators came within bonding distance (6 starts); a spectator rose out of contact with the slab (2 starts); it broke up (2 starts). Another learned potential relaxed the lowest again. DFT relaxed 7 of the proposed structures. The given state is from one that was taken from the path of a step.", "reaction": "AlH(CH3)2(g) → AlH(CH3)2*", "its_energy_eV": {"covered": {"rev-vdW-DF2": -1.07, "r²SCAN+rVV10": -1.14, "optB88-vdW": -1.14, "RPBE": -0.13, "range": "1.01 eV, 116% of their mean size (0.07 eV without RPBE)", "signs": "agree"}, "clean": {"rev-vdW-DF2": -1.58, "r²SCAN+rVV10": -1.81, "optB88-vdW": -1.5, "RPBE": -0.85}}, "rise_from_the_clean_face_eV": {"rev-vdW-DF2": 0.52, "r²SCAN+rVV10": 0.68, "optB88-vdW": 0.36, "RPBE": 0.71, "range": "0.35 eV, 62% of their mean size (0.32 eV without RPBE)", "signs": "agree"}, "entrance": {"about": "A rough estimate of what it costs to get through the layer. PET-MAD pressed the molecule through the layer onto the slab and lifted it off in several ways, and DFT relaxed only the highest point of the lowest one or two, with the height of its centre held and springs that keep its bonds from stretching far, which can raise it. A point whose layer then moved by over 0.8 Å is passed over, so the easiest way in may be lower. It lay 1.7 Å from the slab. That is no saddle, it includes any rearranging of the layer, and the factor has no entropy. In rev-vdW-DF2 it takes 1.6 eV/Å to hold it there, so it's on a steep slope, and the top lies elsewhere. The layer moved by up to 0.3 Å in that relaxation, so a point further in may lie higher.", "above_the_free_molecule_eV": {"rev-vdW-DF2": 0.4, "r²SCAN+rVV10": 0.2, "optB88-vdW": 0.56, "RPBE": 1.99, "range": "1.79 eV, 227% of their mean size (0.36 eV without RPBE)", "signs": "agree"}, "°C": [200, 300, 400], "log10_Boltzmann_factor": {"rev-vdW-DF2": [-4.2, -3.5, -3.0], "r²SCAN+rVV10": [-2.2, -1.8, -1.5], "optB88-vdW": [-6.0, -4.9, -4.2], "RPBE": [-21.2, -17.5, -14.9], "range": [19.0, 15.7, 13.4], "range_without_RPBE": [3.8, 3.1, 2.7]}}, "in_rev-vdW-DF2": {"bonded": "H to 1 Al; Al to a spectator's I", "bonded_on_the_clean_face": "Al to 2 Al and 2 Ti; C to 1 Al; H to 1 Al and 1 Ti", "bonds_to_the_slab_Å": {"H10–Al(s)": [1.74]}, "own_bonds_Å": {"Al1–C2": 1.97, "Al1–C6": 1.96, "Al1–H10": 1.76}, "bader_charge_e": -0.06, "bader_charges_e": {"Al1": 2.19, "C2": -0.72, "C6": -0.71}, "work_function_eV": {"the_layer_alone": 4.92, "with_it": 4.8}, "wavenumbers_cm-1": "72 98 103 152 156 174 189 196 236 567 589 610 650 667 690 706 712 1174 1180 1397 1399 1405 1408 1588 2921 2924 2991 2995 3018 3029", "to_the_nearest_spectators_Å": ["Al1–I(l) 2.76", "H5–I(l) 3.20", "Al1–I(l) 3.55"], "structure_Å": "Al1 0.00 0.00 2.83; C2 1.88 -0.21 3.37; H3 2.29 -1.21 3.16; H4 1.89 -0.08 4.46; H5 2.57 0.53 2.94; C6 -1.36 -0.24 4.23; H7 -1.63 -1.30 4.38; H8 -0.89 0.11 5.16; H9 -2.28 0.33 4.07; H10 -0.35 -0.35 1.14; Al(s) -0.51 -0.39 -0.58; I(l) -0.31 2.64 2.08; I(l) 5.56 0.94 1.90; I(l) -0.10 -3.38 1.74"}, "notes": ["AlH(CH3)2* is bound differently on the clean face (Al to 2 Al and 2 Ti; C to 1 Al; H to 1 Al and 1 Ti), so the two faces' values are of unlike states."], "notes_on_the_results": {"doubts": ["AlH(CH3)2*, with the layer, moves an atom of the slab by about 1.78 Å, so it doesn't simply lie on the face as that was cut.", "In rev-vdW-DF2 2 of 7 starts of AlH(CH3)2* didn't stay as they were. The lowest of those moved an atom of the surface by 2.4 Å, 0.14 eV above the given state."]}, "run_times": ["a search for a fragment's layers with the learned potential PET-MAD (98 atoms): 3,513 s on 16 vCPUs (AMD EPYC).", "anneals by molecular dynamics, and relaxations with a learned potential, and not DFT (94 atoms): 126 s on one shared H100.", "relaxations with a learned potential, and not DFT, 2 runs (94 to 104 atoms): 2 to 3 s each on one shared H100.", "rev-vdW-DF2 relaxation of a slab in our DFT code, 12 runs (94 to 104 atoms): 167 to 635 s each on 16 vCPUs (AMD EPYC, Intel Xeon).", "rev-vdW-DF2 single point on a slab in our DFT code, with a search for lower electronic states, 9 runs (94 to 104 atoms): 28 to 1,007 s each on 16 vCPUs (AMD EPYC, Intel Xeon).", "a search for a fragment's poses with the learned potential PET-MAD (94 atoms): 965 s on 16 vCPUs (AMD EPYC).", "a search for a fragment's poses among spectators with the learned potential PET-MAD (104 atoms): 2,199 s on 16 vCPUs (AMD EPYC).", "r²SCAN+rVV10 single point on a slab in our DFT code, with a search for lower electronic states, 5 runs (94 to 104 atoms): 144 to 583 s each on 16 vCPUs (AMD EPYC, Intel Xeon).", "optB88-vdW single point on a slab in our DFT code, with a search for lower electronic states, 5 runs (94 to 104 atoms): 53 to 364 s each on 16 vCPUs (AMD EPYC, Intel Xeon).", "RPBE single point on a slab in our DFT code, with a search for lower electronic states, 5 runs (94 to 104 atoms): 50 to 347 s each on 16 vCPUs (AMD EPYC, Intel Xeon).", "rev-vdW-DF2 force constants of an adsorbate by finite differences in our DFT code, 2 runs (104 atoms): 710 to 1,996 s each on 16 vCPUs (AMD EPYC, Intel Xeon).", "rev-vdW-DF2 relaxation with a molecule's height held in our DFT code, with the learned potential PET-MAD choosing the steps, 2 runs (104 atoms): 90 to 147 s each on 16 vCPUs (AMD EPYC)."]}